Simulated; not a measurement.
{"formula": "MgV3O8", "space_group": "Cm", "property": "magnetic ground state among collinear orders", "method": {"name": "r²SCAN+U (U = 1 eV on V)", "program": "dft", "known_error": "On oxides and halides with a U in our tests, it told rightly whether a magnet has a net moment or is an antiferromagnet in 158 of 184, missed measured ordered moments by 0.3 μB on average, and gave an order to 10 of 11 that really have none. Its competing phases and elements may have used one too. Put on one zero, their energies agreed within 0.13 meV per atom in nine of ten, but about one magnetic run in fifty ended in another state."}, "notes": ["The moments are spins alone, and a site's is that within a sphere whose radius is about 0.4 of its atom's shortest bond.", "A label such as V1 counts that element's sites, in the structure's order.", "A U can give moments to a compound with one d electron that really has none, as it does the metal SrVO₃, and VO₂, whose ions really pair."], "caution": "Some of these results are doubtful; see the notes after them.", "structure": {"cell": {"a": 12.037, "b": 3.695, "c": 6.428, "beta": 106.34}, "sites": [["Mg", "2a", 0, 0, 0], ["V", "2a", 0.106, 0, 0.581], ["V", "2a", 0.304, 0, 0.0301], ["V", "2a", 0.409, 0, 0.6057], ["O", "2a", 0.0718, 0, 0.3203], ["O", "2a", 0.1598, 0, 0.9578], ["O", "2a", 0.2557, 0, 0.6601], ["O", "2a", 0.3478, 0, 0.3221], ["O", "2a", 0.4465, 0, 0.9318], ["O", "2a", 0.573, 0, 0.6205], ["O", "2a", 0.826, 0, 0.0238], ["O", "2a", 0.9505, 0, 0.6477]], "relaxed_in": "r²SCAN+U (U = 1 eV on V)", "starting_structure": "a calculated one from the Alexandria database"}, "values": {"magnetic_order": "ferromagnetic", "kind_of_order_is_decided_in_this_method": false, "net_moment_μB_per_formula_unit": 1.0, "magnetisation_T": 0.085, "site_moments_μB": {"V1": 0.11, "V3": 0.73, "O3": -0.05, "O4": -0.06}, "list_of_orders": [{"order": "parallel spins", "energy_meV_per_magnetic_atom": 0}, {"order": "spins opposed in none of the V3–V3 pairs at 3.69 Å, none at 6.30 Å and all at 6.43 Å", "energy_meV_per_magnetic_atom": 0.6}, {"order": "spins opposed in none of the V3–V3 pairs at 3.69 Å, all at 6.30 Å and none at 6.43 Å", "energy_meV_per_magnetic_atom": 4.2}, {"order": "spins opposed in none of the V3–V3 pairs at 3.69 Å, all at 6.30 Å and all at 6.43 Å", "energy_meV_per_magnetic_atom": 4.7}, {"order": "spins opposed in all of the V3–V3 pairs at 3.69 Å, half at 6.30 Å and all at 6.43 Å", "energy_meV_per_magnetic_atom": 16.6}]}, "ground_state": {"method": "r²SCAN+U", "program": "dft", "energy_above_hull_meV_per_atom": 66}, "notes_on_the_results": {"notes": ["By their coarse meshes of k-points, the list's energies can be several meV off.", "Another structure of this formula, one from the Materials Project in space group P2_1/c, lies 63 meV per atom below the crystal.", "The magnetic order is undecided, since the lowest states are too close to rank with confidence. One of them has opposed spins and no net moment, and the values are for another. The pairs that O bridges at over 140° are V–O–V at 3.69 Å (150°).", "This is the lowest state found from eight collinear starts. The list's distances and energies, per magnetic atom, are from rougher runs with fewer k-points, on the structure relaxed from parallel spins. With the full k-points, and relaxed only where that promised a gain, the best other state lies 0.6 meV per magnetic atom higher. The list leaves out further states, from +10.0 up. The atoms that count as magnetic here are 1/3 of the V.", "The electrons with a U may settle in several states, and this is the lowest that a search found in this cell."]}}